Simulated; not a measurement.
{"property": "binding energies and charge levels of a defect pair", "host": "3C-SiC", "formula": "SiC", "space_group": "F-43m", "defect": "P on a site of Si next to an interstitial H", "symbol": "P_Si–H_i", "method": "The defects' values and the gaps are calculated by DFT, and not measured. The main ones are the hybrid HSE06's, with r²SCAN's beside them where those were obtained. The program is the DFT code, a plane-wave PAW code, at 420 eV, with one mean-value k-point in each supercell. In every functional the cell is held at r²SCAN's lattice, and the host's sites and the distances between them are r²SCAN's. At each charge r²SCAN relaxed many starts in the small cell (sites, bonds made or broken, spins and random moves), and the best of those in the main cell. HSE06 then relaxed the best few at the charges that might be stable, with further starts where a carrier might settle on one atom. In the main cell the lowest states' energies add r²SCAN's change from that k-point to a 2×2×2 mesh. Charged cells have Kumagai and Oba's correction (Phys. Rev. B 89, 195205), by our own code, with the static permittivity. Band edges are the perfect crystal's in the same functional, a hybrid's from a coarse mesh plus r²SCAN's change to a fine one, and they aren't shifted to the measured gap. As a check of the size, r²SCAN's lowest structures were relaxed again in the large cell. There is no spin–orbit coupling, dispersion term or vibrational energy. Each run's spin is collinear and fixed. Open shells with no net spin were tried only on dangling bonds in a covalent crystal, or where some moments had turned over by themselves. Holes on separate anions were mostly tried only with parallel spins, so their net spin is undecided.", "known_error": "Against 60 measured levels of pairs, most of them in Si and none a deep one in an oxide, this method's HSE06 missed by 0.09 eV on average and by at most 0.42, so close levels or spins may be in the wrong order, and 14 of the 60 came out metastable or at or beyond a band's edge. Against 18 measured binding energies HSE06 missed by 0.21 eV on average and by at most 0.74, nearly always binding too strongly. Other functionals' values weren't checked against measurements. Levels in wide-gap oxides and nitrides are probably less sure, since they move with the share of exact exchange. The large cell moved about 95% of r²SCAN's levels and bindings by 0.09 eV or less, though it tends to move a layered host's further. Searching 61 defects again, with three times the random moves, found a lower state in HSE06 for 5 of them, by 0.2 to 0.5 eV, and at 7 of 183 stable charges.", "definitions": "The two parts are nearest neighbours of their kinds of site, and an interstitial lies beside its partner or on an atom beside it. A binding energy is the separate parts' energy less the pair's, so it's positive where they attract. At a fixed charge the parts share it in the cheapest way that their counted states allow, which may leave a hole (h⁺) or an electron (e⁻) to the crystal. At a given Fermi level each has its own stable charge, and electrons come and go at that level. A neutral defect is the lowest of its neutral state and its charged ones with their carriers given to the crystal, at the band's edge or self-trapped. Each charge has the lowest sites, shape and spin that were found for it, so a level may join states on unlike sites. Levels are thermodynamic. Stable charges, structures and unlabelled values are HSE06's. A level at or just beyond an edge is of a localised state, and may lie inside the real gap, above all where HSE06's is too narrow. Another functional's values are for the same charges, from its own valence band, and may lie outside its own gap. They're left out where no such state was obtained in it, or its lowest isn't counted. A state isn't counted if a carrier has over 30% of its weight spread on the far half of the atoms, so shallow, hydrogen-like levels are missing, and such a donor or acceptor shows as charged across the gap. Nor is one in which the host breaks down at an extreme charge, by joining its anions with more holes than the parts bring or by further atoms leaving their sites, though most that have a milder charge's shape do count, as do most pairs with v_O at +2. Such states weren't searched in full. A state's energy is its cell's less the perfect cell's, with its electrons exchanged at the valence band's top and no reservoir for its atoms. Its nearest atoms are in Å from its middle. An atom's moment is the spin in its share of the cell, which can be a neighbour's dangling bond's. A small v is a vacancy.", "notes_with_values_in_HSE06_unless_they_name_another_method": [], "band_gap_eV": {"HSE06": 2.23, "r2SCAN": 1.71}, "binding_energies": {"at_fixed_charge": [{"reaction": "P_Si(+1) + H_i(+1) → P_Si–H_i(+2)", "binding_eV": {"HSE06": -0.37, "r2SCAN": -0.36, "r2SCAN_in_the_large_cell": -0.36}}, {"reaction": "P_Si(+1) + H_i(-1) → P_Si–H_i(0)", "binding_eV": {"HSE06": 0.41, "r2SCAN": 0.4, "r2SCAN_in_the_large_cell": 0.4}}], "by_fermi_level_in_HSE06": [{"fermi_level": "the valence band's top", "reaction": "P_Si(+1) + H_i(+1) → P_Si–H_i(+2)", "binding_eV": {"HSE06": -0.37}}, {"fermi_level": "mid-gap", "reaction": "P_Si(+1) + H_i(+1) → P_Si–H_i(+2)", "binding_eV": {"HSE06": -0.37}}, {"fermi_level": "the conduction band's bottom", "reaction": "P_Si(+1) + H_i(-1) → P_Si–H_i(0)", "binding_eV": {"HSE06": 0.41}}], "between_neutral_defects_in_HSE06": {"binding_eV": {"HSE06": 1.38}, "with_their_carriers_in_the_crystal": ["P_Si(+1)", "H_i(+1)"]}}, "stable_charges_in_HSE06": [2, 0], "charge_transition_levels": [{"transition": "(+2/0)", "above_valence_band_eV": {"HSE06": 1.35, "r2SCAN": 0.92, "r2SCAN_in_the_large_cell": 0.91}, "below_conduction_band_in_HSE06_eV": 0.88}], "levels_of_metastable_charges_between": [{"transition": "(+2/+1)", "above_valence_band_eV": {"HSE06": 1.84, "r2SCAN": 1.29}, "below_conduction_band_in_HSE06_eV": 0.38}, {"transition": "(+1/0)", "above_valence_band_eV": {"HSE06": 0.86, "r2SCAN": 0.54}, "below_conduction_band_in_HSE06_eV": 1.37}], "parts_alone": {"P_Si": {"stable_charges_in_HSE06": [1], "charge_transition_levels": []}, "H_i": {"stable_charges_in_HSE06": [1, -1], "charge_transition_levels": [{"transition": "(+1/-1)", "above_valence_band_eV": {"HSE06": 1.74, "r2SCAN": 1.29, "r2SCAN_in_the_large_cell": 1.29}, "below_conduction_band_in_HSE06_eV": 0.49}], "levels_of_metastable_charges_between": [{"transition": "(0/-1)", "above_valence_band_eV": {"HSE06": 1.11, "r2SCAN": 0.77}, "below_conduction_band_in_HSE06_eV": 1.12}]}}, "states": [{"method": "HSE06, with r²SCAN's change to the finer mesh in its energy", "charge": 2, "stable_for_fermi_levels_eV": [0.0, 1.35], "net_spin_μB": 0, "structure": "One H lies between the sites, with 1 C at 1.11 Å. One P lies on a 4-fold site of Si, with 4 C at 1.81 to 1.83 Å. Those two atoms are 2.91 Å apart.", "energy_eV": {"HSE06": -135.558}, "of_which_Kumagai_Oba_correction_eV": 0.619, "nearest_atoms": ["H -0.16 -0.17 -1.44", "P 0.16 0.17 1.44", "C -0.92 -0.92 -1.76", "Si 0.25 0.25 -3.08", "C -0.88 -0.88 2.48", "C 1.22 1.22 2.48", "C -0.89 1.22 0.38", "C 1.22 -0.89 0.38", "C 1.25 1.26 -1.86", "Si 0.17 -2.09 -0.69", "Si -2.09 0.17 -0.69", "Si 2.36 0.18 -0.76"], "next_state_found": {"method": "HSE06, with r²SCAN's change to the finer mesh in its energy", "higher_by_eV": {"HSE06": 0.14}, "net_spin_μB": 0, "structure": "One P lies on a 4-fold site of Si, with 4 C at 1.79 to 1.83 Å and 1 H at 2.23 Å. One H lies between the sites, with 1 C at 1.11 Å. Those two atoms are 2.23 Å apart."}}, {"method": "HSE06, with r²SCAN's change to the finer mesh in its energy", "charge": 1, "stable_for_fermi_levels_eV": null, "net_spin_μB": 1, "structure": "One P lies 0.64 Å from a 4-fold site of Si, with 1 H at 1.73 Å and 3 C at 1.77 Å. One H lies between the sites, with 1 C at 1.09 Å. Those two atoms are 1.73 Å apart. Its largest moments, in μB, are 0.38 on P.", "energy_eV": {"HSE06": -133.715}, "of_which_Kumagai_Oba_correction_eV": 0.171}, {"method": "HSE06, with r²SCAN's change to the finer mesh in its energy", "charge": 0, "stable_for_fermi_levels_eV": [1.35, 2.23], "net_spin_μB": 0, "structure": "One P lies on a 4-fold site of Si, with 1 H at 1.76 Å and 4 C at 1.83 to 1.89 Å. One H lies between the sites, with 1 P at 1.76 Å, 3 Si at 1.83 to 1.84 Å and 3 C at 2.18 Å. Those two atoms are 1.76 Å apart.", "energy_eV": {"HSE06": -132.855}, "of_which_Kumagai_Oba_correction_eV": 0, "nearest_atoms": ["P 0.51 0.51 0.51", "H -0.51 -0.51 -0.51", "Si -1.58 0.52 -1.58", "C -0.49 -0.49 1.67", "C 1.67 -0.50 -0.49", "C -0.49 1.67 -0.49", "Si 0.52 -1.59 -1.58", "Si -1.58 -1.58 0.52", "C 1.60 1.60 1.60", "C -0.53 -0.53 -2.75", "C -2.75 -0.53 -0.52", "C -0.52 -2.75 -0.52"], "next_state_found": {"method": "HSE06", "higher_by_eV": {"HSE06": 0.44}, "net_spin_μB": 0, "structure": "One P lies 0.82 Å from a 4-fold site of Si, with 3 C at 1.81 Å, 1 H at 1.88 Å and 3 Si at 2.49 Å. One H lies between the sites, with 1 C at 1.08 Å. Those two atoms are 1.88 Å apart."}}], "search": {"charges_tried": [-2, -1, 0, 1, 2, 3, 4], "r2SCAN_relaxations_in_the_small_cell": 337, "r2SCAN_relaxations_in_the_main_cell": 21, "HSE06_relaxations": 8}, "host_crystal": {"lattice": "relaxed in r²SCAN", "primitive_cell_Å": ["2.1781 -2.1781 0.0000", "-2.1781 0.0000 -2.1781", "2.1781 2.1781 0.0000"], "atoms_Å": ["Si 0.0000 0.0000 0.0000", "C 1.0891 -1.0891 -1.0891"], "static_permittivity_in_r2SCAN_xx_yy_zz": [9.8, 9.8, 9.8], "supercells": {"small": {"atoms": 90, "nearest_image_Å": 10.2}, "main": {"atoms": 216, "nearest_image_Å": 13.1, "matrix": [[-3, 0, 3], [-3, 0, -3], [-3, -6, -3]], "k_point": [0.23, -0.23, -0.25]}, "large": {"atoms": 512, "nearest_image_Å": 17.4}}}, "run_times": ["search of many r²SCAN relaxations, four at a time, in the small cell, 11 runs (90 to 91 atoms): 301 to 1,041 s each on 16 vCPUs (AMD EPYC).", "r²SCAN relaxation, in the main cell, 22 runs: 47 to 245 s each on 8 vCPUs (AMD EPYC, Intel Xeon).", "HSE06 band edges, in the primitive cell (2 atoms): 6 s on 32 vCPUs (AMD EPYC).", "r²SCAN band edges, in the primitive cell, 2 runs (2 atoms): 4 to 17 s each on 32 vCPUs (AMD EPYC).", "HSE06 relaxation, in the main cell, 9 runs: 5 to 13 s each on one H100.", "r²SCAN single point, in the main cell on 2×2×2 k-points, 11 runs: 58 to 134 s each on 16 vCPUs (AMD EPYC).", "r²SCAN single point, in the main cell, 5 runs: 22 to 62 s each on 8 vCPUs (AMD EPYC, Intel Xeon).", "r²SCAN relaxation, in the large cell, 3 runs: 6 to 7 s each on one H100."]}